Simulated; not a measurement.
{"molecule": "PMe2(SiMe3)", "what": "The cross section and rate for the ionisation of dimethyl(trimethylsilyl)phosphine by electrons, with its polarisability, in the gas", "formula": "C5H15PSi", "ligands": {"Me": "methyl", "SiMe3": "trimethylsilyl"}, "about": "Each species is calculated as one molecule in vacuum, in its lowest form found. Molecules are chosen to fill series, and some have never been made.", "series": ["The ions of MMe2(SiMe3), in the gas", "The ions of P(SiMe3)X2, in the gas", "The ions of PMe2X, in the gas"], "method": {"structure": "The lowest form found of the neutral, a singlet, from starts that the learned potential OrbMol-v2 proposed. It was relaxed in ωB97X-D3(BJ), in PySCF.", "cross_section": "The binary-encounter-Bethe (BEB) model of Kim and Rudd (Phys. Rev. A 50, 3954), a formula with no fitted constant, on the binding and kinetic energies of Hartree–Fock orbitals from PySCF 2.15.1. Those are in def2-TZVP. The level with the largest share (96%) of the orbital that ωB97X-D3(BJ)'s ion lacks is moved to ωB97M-V's vertical ionisation energy, as is any that lies above that, and the others keep Hartree–Fock's energies, which are often too deep. The rates depend strongly on those levels, so they're rougher than the peak. It's the total over all the ions that a collision gives, but leaves out excitation followed by autoionisation. Orbitals of like energies are listed together. Atoms beyond Ne have that basis uncontracted, and SBKJC core potentials, after Huo and Kim (Chem. Phys. Lett. 319, 576). Ionisation from those cores is left out.", "on_G₀W₀'s_levels": "The same sum, on ωB97X-D3(BJ)'s orbitals in that basis, with their binding energies from PySCF's G₀W₀ (density-fitted, by analytic continuation), and with no level moved. Each estimates a band of the photoelectron spectrum, without spin–orbit coupling, though beyond about 20 eV a real band often breaks up into satellites. Levels that DFT puts deeper than 40 eV only keep DFT's energies, and are marked so. A level's make-up is Löwdin's, in the free atoms' orbitals.", "dipole_and_polarisability": "ωB97M-V without its VV10 term, in PySCF, with all electrons in x2c-TZVPPall and diffuse functions. The polarisability is the electronic part alone, from the dipole in small static fields."}, "checks_against_measurements": ["On 13 measured peak cross sections of main-group molecules (etchants, CO2 and halides of Si, Ga, Ge and Sn), BEB on Hartree–Fock's levels is off by a mean of 1.54 Å² (20.6%), and it misses the limits that were set beforehand (20% in values, 50% in their differences, and 85% of those with the right sign). Its mean signed error is -9.8%, and its largest is 3.71 Å². Its differences between related molecules are 38% off, and 10 of the 11 that are clearly not zero have the right sign. On those 13, BEB on G₀W₀'s levels is off by 22.7%, and misses the limits too. On 7 more (alcohols, oxides of nitrogen and C2H2), which are too few to judge, the two are off by 12.5% and 20.6%, or 16.1% and 19.5% with a rough value for SiMe4.", "The rates, and the cross sections away from the peak, aren't checked.", "On 240 measured photoelectron bands up to 20 eV, of 50 small closed-shell molecules with no metal (matched in order), G₀W₀ is off by a mean of 0.24 eV (1.6%) and at most 1.0 eV, which passes the limit of 3% that was set beforehand. On 58 measured first bands of closed shells, many with heavy atoms, G₀W₀ is off by a mean of 0.15 eV (1.3%) and at most 0.5 eV, which passes the limit of 3% that was set beforehand. Radicals' aren't checked.", "On 16 measured polarisabilities (of hydrides, halides, three metallocenes and OsO4), ωB97M-V is off by a mean of 0.31 Å³ (3.6%), which passes the limit of 6% that was set beforehand, as do its trends. It had no case like this one, so this counts as unchecked."], "vertical_ionisation_energy_eV": {"ωB97M-V": 8.02, "PBE0-D3(BJ)": 7.86, "r²SCAN-D4": 7.79, "B2GP-PLYP-D3(BJ)": 7.97, "CCSD(T)": 8.11}, "Hartree–Fock_orbitals_[binding_eV,kinetic_eV,electrons]": [[8.5, 18.2, 2, "moved to the ionisation energy"], [10.8, 24.9, 2], [11.8, 28.1, 4], [12.6, 27.6, 2], [14.5, 26.6, 6], [14.9, 25.8, 4], [15.2, 24.4, 4], [15.5, 23.6, 2], [15.9, 22.8, 4], [16.8, 20.1, 2], [20.1, 18.5, 2], [25.2, 33.1, 6], [26.2, 29.2, 2], [27.2, 25.3, 2], [305.0, 435.9, 10]], "BEB_cross_section_Å²": {"10 eV": 0.622, "12 eV": 1.39, "15 eV": 3.3, "20 eV": 8.36, "30 eV": 15.4, "50 eV": 20.8, "70 eV": 21.7, "100 eV": 20.7, "200 eV": 15.9, "500 eV": 9.1, "1000 eV": 5.46}, "its_peak": {"eV": 68, "Å²": 21.7}, "BEB_rate_coefficient_for_Maxwellian_electrons_m³_per_s": {"kT = 2 eV": {"value": 8.3e-16, "with_the_methods'_highest_and_lowest_ionisation_energies": [7.9e-16, 9.3e-16]}, "kT = 3 eV": {"value": 5.4e-15, "with_the_methods'_highest_and_lowest_ionisation_energies": [5.3e-15, 5.8e-15]}, "kT = 5 eV": {"value": 3.2e-14, "with_the_methods'_highest_and_lowest_ionisation_energies": [3.1e-14, 3.3e-14]}, "kT = 10 eV": {"value": 1.6e-13, "with_the_methods'_highest_and_lowest_ionisation_energies": [1.6e-13, 1.6e-13]}}, "on_G₀W₀'s_levels": {"G₀W₀_levels_[binding_eV,kinetic_eV,electrons,make-up]": [[8.3, 19.0, 2, "68% P 3p"], [10.1, 25.7, 2, "35% C 2p, 31% P 3p"], [11.0, 28.6, 4, "66% C 2p"], [11.8, 28.2, 2, "60% C 2p, 20% P 3p"], [13.6, 27.3, 6, "59% C 2p, 38% H 1s"], [14.0, 26.3, 4, "60% C 2p, 36% H 1s"], [14.3, 24.6, 4, "58% C 2p, 34% H 1s"], [14.6, 23.7, 4, "59% C 2p, 33% H 1s"], [14.9, 22.3, 2, "58% C 2p, 29% H 1s"], [15.4, 20.4, 2, "53% C 2p"], [17.9, 19.6, 2, "29% P 3s, 29% C 2p"], [22.1, 34.0, 6, "52% C 2s, 37% H 1s"], [22.8, 29.4, 2, "49% C 2s, 33% H 1s"], [23.5, 24.8, 2, "42% C 2s, 26% H 1s"], [279.1, 435.5, 10, "99% C 1s", "DFT's"]], "BEB_cross_section_Å²": {"10 eV": 0.502, "12 eV": 1.56, "15 eV": 4.11, "20 eV": 9.99, "30 eV": 17.9, "50 eV": 23.4, "70 eV": 24.1, "100 eV": 22.8, "200 eV": 17.4, "500 eV": 9.9, "1000 eV": 5.92}, "its_peak": {"eV": 66, "Å²": 24.1}, "BEB_rate_coefficient_for_Maxwellian_electrons_m³_per_s": {"kT = 2 eV": 8.8e-16, "kT = 3 eV": 6.2e-15, "kT = 5 eV": 3.7e-14, "kT = 10 eV": 1.8e-13}, "agreement": "Its first level, at 8.25 eV, is 3% above ωB97M-V's vertical ionisation energy. Its peak is 11% above that on Hartree–Fock's levels, and its rate at kT = 3 eV is 14% above theirs."}, "in_ωB97M-V": {"dipole_moment_D": 1.27, "mean_polarisability_Å³": 17.7}, "atoms_in_ωB97X-D3(BJ)_Å": "P 0.000 0.000 0.000; C -1.701 0.482 0.542; H -1.778 0.643 1.629; H -2.003 1.405 0.025; H -2.414 -0.307 0.255; C 0.352 -1.360 1.203; H 0.138 -1.079 2.246; H 1.409 -1.654 1.125; H -0.257 -2.241 0.948; C 2.998 1.246 0.737; Si 1.181 1.656 0.945; C 0.793 1.865 2.769; C 0.765 3.239 0.034; H 3.251 1.114 -0.326; H 3.629 2.054 1.142; H 3.262 0.317 1.267; H -0.268 2.106 2.935; H 1.392 2.690 3.190; H 1.030 0.955 3.342; H 0.977 3.141 -1.043; H 1.359 4.082 0.423; H -0.300 3.499 0.147", "run_times": ["ωB97X-D3(BJ) relaxations of a neutral species, with its vibrations, and its single points in four functionals and with spin–orbit coupling, and its ions at that structure, its Hartree–Fock orbitals and its dipole in small fields, in PySCF (22 atoms): 870 s on 8 vCPUs (AMD EPYC).", "ωB97X-D3(BJ) single points of a neutral and its cation, with the neutral's Hartree–Fock orbitals and G0W0 levels, in PySCF (22 atoms): 178 s on 8 vCPUs (Intel Xeon)."]}